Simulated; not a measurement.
{"formula": "Hf4RhAg", "space_group": "P4/mmm", "property": "relaxed structure and formation energy", "method": {"name": "r²SCAN", "program": "dft", "known_error": "On alloys and other crystals with few anions or none in our tests, it missed measured formation enthalpies by 0.05 eV per atom and volumes by 1.5% on average. Its competing phases and elements may have used any of our builds. Put on one zero, their energies agreed within 0.13 meV per atom in nine of ten, but about one magnetic run in fifty ended in another state."}, "notes": ["A learned potential took the relaxation's first steps, and DFT finished it. No distortion of lower symmetry was looked for, except any that an order of spins or orbitals brings, so the crystal may be unstable against one.", "The values with spin–orbit coupling rest on a further run, with no atom moved. All the others leave it out.", "The hull is built from a list of measured and predicted phases of these elements, in the same method. Most of those were relaxed by a learned potential and then loosely by DFT, which in a few left the potential's cell as it was.", "In our tests the cohesive energies of 22 transition metals missed by 0.4 eV per atom on average, and a compound carries its elements' errors in proportion.", "The states at the Fermi level are averaged over about 0.1 eV.", "A label such as Hf1 counts that element's sites, in the structure's order.", "The formation energy is relative to hcp Hf, fcc Rh and fcc Ag.", "Our list of phases has no other structure of this formula, so none was compared."], "values": {"formation_energy_eV_per_atom": -0.375, "energy_above_hull_meV_per_atom": 0, "cohesive_energy_eV_per_atom": 6.0, "band_gap_eV": 0.0, "states_at_fermi_level_per_eV_per_atom": 0.51, "unenhanced_sommerfeld_coefficient_mJ_per_K2_per_mol_of_atoms": 1.19, "density_g_per_cm3": 13.07, "volume_Å3_per_atom": 19.57, "magnetic_order": "none", "formation_energy_with_spin_orbit_eV_per_atom": -0.378, "band_gap_with_spin_orbit_eV": 0.0, "states_at_fermi_level_with_spin_orbit_per_eV_per_atom": 0.51, "dimensions_of_bonding": 3, "is_polar": false, "nearest_neighbours_Å": {"Hf–Rh": 2.82, "Hf–Ag": 3.0}, "neighbours": {"Hf1": "4 Ag at 3.00 Å and 8 Hf (4 at 3.05 and 4 at 3.23 Å)", "Hf2": "4 Rh at 2.82 Å and 9 Hf (4 at 3.05, 4 at 3.23 and 1 at 3.31 Å)", "Rh": "8 Hf at 2.82 Å and 4 Rh at 3.23 Å", "Ag": "8 Hf at 3.00 Å and 4 Ag at 3.23 Å [cuboctahedron]"}, "lowest_mixture_of_other_formulas": [{"formula": "Hf8Rh3Ag", "space_group": "P4/mmm", "share_of_atoms": 0.667, "formation_energy_eV_per_atom": -0.508, "structure_is_by_analogy": true}, {"formula": "Hf2Ag", "space_group": "I4/mmm", "share_of_atoms": 0.333, "formation_energy_eV_per_atom": -0.105, "structure_is_from": "the Materials Project"}], "energy_above_that_mixture_meV_per_atom": -1}, "structure": {"cell": {"a": 3.233, "c": 11.24}, "sites": [["Hf", "2g", 0, 0, 0.3272], ["Hf", "2h", 0.5, 0.5, 0.1471], ["Rh", "1a", 0, 0, 0], ["Ag", "1d", 0.5, 0.5, 0.5]], "relaxed_in": "r²SCAN", "before_relaxation": {"source": "a calculated one, made by putting other elements into a structure from the Materials Project or the Crystallography Open Database and relaxing it with the learned potential PET-OMat", "space_group": "P4/mmm", "cell": {"a": 3.237, "c": 11.365}, "sites": [["Hf", "2g", 0, 0, 0.3259], ["Hf", "2h", 0.5, 0.5, 0.1464], ["Rh", "1a", 0, 0, 0], ["Ag", "1d", 0.5, 0.5, 0.5]]}}, "notes_on_the_results": {"notes": ["No lower state came from starting with parallel or opposed spins."]}, "run_times": {"relaxation_and_ground_state": ["The learned potential PET-MAD, first guess at the structure, which DFT may not use (6 atoms): 14 s on 4 vCPUs (AMD EPYC).", "r²SCAN single point, 10 runs: from 7 s (6 atoms, 256 k-points, light settings) to 30 s (12 atoms, 128 k-points, spin-polarised, light settings) on 4 vCPUs (AMD EPYC), summing to 2.8 min.", "r²SCAN relaxation (6 atoms, 324 k-points, 4 steps): 16 s on 4 vCPUs (AMD EPYC).", "r²SCAN single point with band energies (6 atoms, 392 k-points, bands at 168 k-points): 21 s on 4 vCPUs (AMD EPYC).", "r²SCAN single point with density of states (6 atoms, 243 k-points, 1,944-point k-mesh for the density of states): 14 s on 4 vCPUs (AMD EPYC).", "r²SCAN+SOC single point with density of states (6 atoms, 243 k-points, 1,944-point k-mesh for the density of states): 28 s on 16 vCPUs (AMD EPYC).", "Together these used 23 vCPU-minutes."]}}